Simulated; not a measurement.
{"series": "Co in place of Si at the interfaces of WSi2 (C11b)", "what_changes": "the other material or the faces that meet", "about": "These values are gathered from the members' own records, and the series may have further members that aren't given here. A pair of members is compared in the methods that have both. The methods disagree on it if two put it in opposite orders, each by more than any stated margin, and it's otherwise too close to tell if one is within that margin. Signs are counted likewise. A percentage is null where the mean size is within the margin. Agreement between methods doesn't show that they're right.", "quantities": [{"quantity": "segregation energy, in eV: the guest's lowest form at the interface less its lowest in the bulk, so negative where it's bound", "methods_and_checks": ["r²SCAN relaxations, from a learned potential's search, with the other methods as single points on those structures, scaled to their own lattices. They're at 0 K, with one guest in a small periodic cell. A guest is kept to its named sort of site, in the bulk too, though it may prefer another. In our tests on 6 cases at interfaces, twice the area moved the lowest segregation energy by 0.04 eV on average (8% of the mean size, and at most 0.11 eV), and the change in the work of separation by 0.07 eV on average (8% of the mean size, and at most 0.18 eV). Harder searches on other potentials found a form over 0.05 eV lower, in the bulk or at the interface, in none of 20 random cases, and on the faces in 4 of 20. None of those tests had a compound wire or SiO2. The perfect crystal's energy, from which a segregation energy counts, is corrected to a cell of 432 sites, by a method's own change there, or else by that of r²SCAN (or RPBE, for RPBE+D4). In MoSi2 and WSi2 a defect's energy can converge slowly with the cell's size. So a weak binding's sign may differ at a lower coverage. Too few measurements could be compared to pass or fail our segregation energies at interfaces. Against the only one, a loosely measured enthalpy at Al's interface with Al₂O₃, r²SCAN bound the guest too weakly, by 57% of the measured size."], "members": [{"member": "coincidence interface of tetragonal WSi2(110) with Si-terminated 3C-SiC(111)", "note": "In the perfect crystal's larger cell, r²SCAN's final single point has forces of up to 0.88 eV/Å, so that form may lie somewhat lower.", "r²SCAN": -1.19, "PBEsol": -1.48, "RPBE": -1.27}, {"member": "coincidence interface of tetragonal WSi2(110) with Ti-terminated TiN(111)", "note": "In the perfect crystal's larger cell, r²SCAN's final single point has forces of up to 0.88 eV/Å, so that form may lie somewhat lower.", "r²SCAN": -0.71, "PBEsol": -0.86, "RPBE": -0.78}], "agreement": {"margin": 0.05, "PBEsol against r²SCAN": {"on_each_member's_sign": {"agree": 2, "disagree": 0}, "on_each_pair's_order": {"agree": 1, "disagree": 0}, "mean_difference": -0.22, "mean_absolute_difference_as_percent_of_the_mean_size": 23.2, "mean_absolute_difference_in_changes_between_members_as_percent_of_their_mean_size": 29.2}, "RPBE against r²SCAN": {"on_each_member's_sign": {"agree": 2, "disagree": 0}, "on_each_pair's_order": {"agree": 1, "disagree": 0}, "mean_difference": -0.075, "mean_absolute_difference_as_percent_of_the_mean_size": 7.9, "mean_absolute_difference_in_changes_between_members_as_percent_of_their_mean_size": 2.1}}}, {"quantity": "change in the ideal work of separation, in eV for each guest, when the interface is parted into two free faces, with the guest on the face of the wire", "methods_and_checks": ["r²SCAN relaxations, from a learned potential's search, with the other methods as single points on those structures, scaled to their own lattices. They're at 0 K, with one guest in a small periodic cell. A guest is kept to its named sort of site, in the bulk too, though it may prefer another. In our tests on 6 cases at interfaces, twice the area moved the lowest segregation energy by 0.04 eV on average (8% of the mean size, and at most 0.11 eV), and the change in the work of separation by 0.07 eV on average (8% of the mean size, and at most 0.18 eV). Harder searches on other potentials found a form over 0.05 eV lower, in the bulk or at the interface, in none of 20 random cases, and on the faces in 4 of 20. None of those tests had a compound wire or SiO2. This sort missed its lab check, of the sign of a guest's effect on adhesion. With the guest in the lowest form that counted on either face, r²SCAN (in some cases r²SCAN+rVV10) had the right sign in 12 of 13 cases where it lowers a measured adhesion, and in 6 of 11 where it raises one (3 of 11 before we found values on oxides' faces unsound, and stopped counting them). With the guest kept on the wire's face those were 9 of 13 and 9 of 11. Most of the measurements are loose, and a bare face can be far more reactive than a real one."], "members": [{"member": "coincidence interface of tetragonal WSi2(110) with Si-terminated 3C-SiC(111)", "r²SCAN": -0.22, "PBEsol": -0.2, "RPBE": -0.31}, {"member": "coincidence interface of tetragonal WSi2(110) with Ti-terminated TiN(111)", "r²SCAN": -0.72, "PBEsol": -0.85, "RPBE": -0.83}], "agreement": {"margin": 0.05, "PBEsol against r²SCAN": {"on_each_member's_sign": {"agree": 2, "disagree": 0}, "on_each_pair's_order": {"agree": 1, "disagree": 0}, "mean_difference": -0.055, "mean_absolute_difference_as_percent_of_the_mean_size": 16.0, "mean_absolute_difference_in_changes_between_members_as_percent_of_their_mean_size": 30.0}, "RPBE against r²SCAN": {"on_each_member's_sign": {"agree": 2, "disagree": 0}, "on_each_pair's_order": {"agree": 1, "disagree": 0}, "mean_difference": -0.1, "mean_absolute_difference_as_percent_of_the_mean_size": 21.3, "mean_absolute_difference_in_changes_between_members_as_percent_of_their_mean_size": 4.0}}}, {"quantity": "change in the ideal work of separation, in eV for each guest, when the interface is parted into two free faces, with the guest on the face of the other material", "methods_and_checks": ["r²SCAN relaxations, from a learned potential's search, with the other methods as single points on those structures, scaled to their own lattices. They're at 0 K, with one guest in a small periodic cell. A guest is kept to its named sort of site, in the bulk too, though it may prefer another. In our tests on 6 cases at interfaces, twice the area moved the lowest segregation energy by 0.04 eV on average (8% of the mean size, and at most 0.11 eV), and the change in the work of separation by 0.07 eV on average (8% of the mean size, and at most 0.18 eV). Harder searches on other potentials found a form over 0.05 eV lower, in the bulk or at the interface, in none of 20 random cases, and on the faces in 4 of 20. None of those tests had a compound wire or SiO2. This sort missed its lab check, of the sign of a guest's effect on adhesion. With the guest in the lowest form that counted on either face, r²SCAN (in some cases r²SCAN+rVV10) had the right sign in 12 of 13 cases where it lowers a measured adhesion, and in 6 of 11 where it raises one (3 of 11 before we found values on oxides' faces unsound, and stopped counting them). With the guest kept on the wire's face those were 9 of 13 and 9 of 11. Most of the measurements are loose, and a bare face can be far more reactive than a real one."], "members": [{"member": "coincidence interface of tetragonal WSi2(110) with Si-terminated 3C-SiC(111)", "r²SCAN": 1.26, "PBEsol": 1.45}, {"member": "coincidence interface of tetragonal WSi2(110) with Ti-terminated TiN(111)", "r²SCAN": 1.06, "PBEsol": 1.36, "RPBE": 0.85}]}]}